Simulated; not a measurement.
{"formula": "LaRuRhSi2", "space_group": "I-4m2", "property": "electric field gradients and quadrupole couplings", "method": {"name": "r²SCAN", "program": "dft", "known_error": "In our tests on 74 crystals, 83 quadrupole couplings of various elements lay typically 10% from the measured ones, and within 25% four times in five, though small ones can be far off."}, "notes": ["The gradients are for atoms at rest. Vzz is the tensor's principal value of largest size. A coupling is the size of eQVzz/h, for the isotope's tabulated quadrupole moment Q (Stone, IAEA, INDC(NDS)-0833, 2021)."], "caution": "Some of these results are doubtful; see the notes after them.", "values": {"sites": {"La": {"Vzz_1e21_V_per_m2": -11.8, "asymmetry": 0.0, "Vzz_axis": "along c", "isotope": "139La", "quadrupole_coupling_size_MHz": 58.8, "highest_NQR_line_MHz": 12.6}, "Ru": {"Vzz_1e21_V_per_m2": null}, "Rh": {"Vzz_1e21_V_per_m2": 1.69, "asymmetry": 0.0}, "Si": {"Vzz_1e21_V_per_m2": 2.54, "asymmetry": 0.55}}}, "structure": {"cell": {"a": 4.176, "c": 10.173}, "sites": [["La", "2a", 0, 0, 0], ["Ru", "2c", 0, 0.5, 0.25], ["Rh", "2d", 0, 0.5, 0.75], ["Si", "4e", 0, 0, 0.3642]], "relaxed_in": "r²SCAN", "starting_structure": "a calculated one from the Open Quantum Materials Database"}, "ground_state": {"method": "r²SCAN", "program": "dft", "energy_above_hull_meV_per_atom": 0, "magnetic_order": "none"}, "notes_on_the_results": {"notes": ["In 10²¹ V/m², Vzz comes out as +0.15 (asymmetry 0.00) at Ru. That isn't given as a value, since it changes much with the k-points.", "At Rh and Si, a coarser mesh of k-points may change the gradient by up to a quarter, or by 0.04 × 10²¹ V/m² where it is small."]}, "run_times": {"this_property": ["r²SCAN single point with electric field gradients, 2 runs (5 atoms): 32 s (2,025 k-points) and 36 s (4,608 k-points) on 4 vCPUs (AMD EPYC)."]}}